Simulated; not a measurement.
{"what": "The passage of one W atom through monolayer 1H-MoSe₂ with a vacancy of one Mo and all its six Se neighbours.", "series": ["Metals through monolayer 1H-MoSe₂ with a vacancy of one Mo and all its six Se neighbours (the metal changes)", "W through openings in monolayer 1H-MoSe₂ (the opening changes)"], "method": "Plane-wave PAW DFT in our DFT code, with a smooth cutoff about 450 eV, Gaussian smearing of 0.01 eV, a dipole correction and a search for lower electronic states at each minimum and top. Structures, and every value that names no other method, are from r²SCAN+rVV10 on Γ alone, at its own lattice constant. The values of HSE06+rVV10, rev-vdW-DF2, RPBE are single points at those structures, and not their own minima or saddles. HSE06's rVV10 has our DFT code's own fitted damping. RPBE has no dispersion. Each value under energies includes the change that r²SCAN+rVV10 gave on a Γ-centred 3×3 k-mesh. The periodic cell is neutral, with one guest, and the sheet free-standing, with no substrate, metal film or field. Energies are static, with no zero-point or thermal terms, and with collinear spin and no spin–orbit coupling.", "search": "The learned potential PET-MAD-S 1.6 proposed the structures: it dropped the atom on up to ten spots of each face (or of one, where they're alike) and put it at 16 random places in the sheet, all within 3.9 Å of the defect's middle. The minima and tops given here were then relaxed in r²SCAN+rVV10, with every atom free and the cell fixed, the tops by a climbing elastic band. The atom was also dropped into the widest channel, and straight over the potential's best landing, in r²SCAN+rVV10 itself. The path is the lowest over all those hops, which may be joined through copies by symmetry. Hops that looked far lower than the highest weren't climbed. No path was tried on which the atom stays behind in place of one of the sheet's, so a lower route may exist.", "lab_check": "The barriers are unchecked, as we found no measured one for a metal's passage through a known opening. Against related measurements, mostly on supported sheets or bulk crystals, r²SCAN+rVV10 missed two of our marks. Taking a top under the free atom's energy plus 0.3 eV as passable, it gave 4 of 5 reported outcomes (3 of them inferred with DFT's help), but not the only one that was blocked, Au at bilayer silica. For K on graphene it gave a binding 46% (0.46 eV) stronger, and a height just over 7% lower, than those on graphite, against marks of 25% and 7%. It met our marks on 6 bond lengths in graphene's holes (1.2% off on average; 4 are EXAFS fits of N-doped carbon powders) and on adatoms' sites and magnetism (5 of 6 right, but not Co's site).", "known_errors": "The search can miss a lower path or minimum. A second one, with other random starts and twice the effort, moved 5 of 58 random cases' barriers by over 0.1 eV: one down by 0.4 eV (53%), and four up by 8 to 14%. Another learned potential led DFT to a barrier over 0.1 eV lower in 2 of 27 (by 4 to 5%), and to such a deeper minimum in 1 of 28 (by 7% of its binding). Cells about twice as large moved 10 barriers by 0.05 eV on average (1.5% of their mean, but 45% of the smallest), and their binding energies by up to 7%, though the cases that depend most on the k-mesh weren't among them. In 4 cases VASP, on the same structures, differed by up to 0.02 eV in the barrier (at most 8%) and up to 0.13 eV in the binding energy (29% of that one).", "definitions": "A minimum counts if the guest has pulled none of the sheet's atoms from its place and lies within 4.7 Å of the defect's axis, or else only where no other was found. A landing is the lowest such one that an atom dropped from that side relaxed into, which can lie within the sheet, or at which the proposed paths stopped at over 2.2 Å from the middle on that side, if the way from there has the same top. A barrier is the path's top over that landing, so it leaves out the energy to get away again afterwards. The binding energy is the free atom's and the empty sheet's, less that of the deepest minimum that counts, which needn't lie on the path. A height is over the sheet's middle plane, as that lies about the atom. The solid metal is bcc W.", "empty_sheet": {"cell": "Mo26Se48", "unstrained_lattice_constant_A": 3.304, "faces_are_alike": true, "widest_straight_channel_radius_to_the_nuclei_A": 3.23, "cell_moment_muB": {"r²SCAN+rVV10": 4.0, "HSE06+rVV10": 4.0, "rev-vdW-DF2": 0.01, "RPBE": 4.0}, "highest_filled_and_lowest_empty_level_from_the_upper_vacuum_eV": {"r²SCAN+rVV10": [-5.34, -5.01], "HSE06+rVV10": [-5.64, -4.82]}, "about": "This is the lowest form that was found from starts near the plain cut. One whose atoms have hopped to other sites could be lower.", "largest_move_as_the_opening_relaxed_A": 0.41}, "free_atom_moment_muB": {"r²SCAN+rVV10": 6.0, "HSE06+rVV10": 6.0, "rev-vdW-DF2": 6.0, "RPBE": 6.0}, "outcome": "In r²SCAN+rVV10 the opening holds the atom 7.3 eV more tightly than the perfect sheet does, so getting away costs more than passing. In its deepest minimum the guest has opened a bond of the sheet, and pushed one Se 2.3 Å from its site. That minimum still counts, as each atom keeps at least half of its bonds.", "energies": {"barrier_from_above_eV": {"r²SCAN+rVV10": 1.04, "HSE06+rVV10": 1.07, "rev-vdW-DF2": 1.04, "RPBE": 1.0}, "binding_energy_eV": {"r²SCAN+rVV10": 8.87, "HSE06+rVV10": 8.58, "rev-vdW-DF2": 9.15, "RPBE": 8.51}, "top_over_the_free_atom_eV": {"r²SCAN+rVV10": -7.65, "HSE06+rVV10": -7.11, "rev-vdW-DF2": -8.2, "RPBE": -7.54}, "top_over_the_deepest_minimum_eV": {"r²SCAN+rVV10": 1.22, "HSE06+rVV10": 1.47, "rev-vdW-DF2": 0.95, "RPBE": 0.97}, "deepest_minimum_over_the_solid_metal_eV": {"r²SCAN+rVV10": -0.51}, "top_over_the_solid_metal_eV": {"r²SCAN+rVV10": 0.71}, "deepest_minimum_over_an_adatom_on_the_perfect_sheet_eV": {"r²SCAN+rVV10": -7.28, "HSE06+rVV10": -7.02, "rev-vdW-DF2": -7.41, "RPBE": -7.53}, "top_over_an_adatom_on_the_perfect_sheet_eV": {"r²SCAN+rVV10": -6.06, "HSE06+rVV10": -5.55, "rev-vdW-DF2": -6.46, "RPBE": -6.56}}, "agreement": {"barrier_from_above": "The 4 functionals span 0.07 eV (7% of r²SCAN+rVV10's value), and agree on the sign.", "binding_energy": "The 4 functionals span 0.64 eV (7% of r²SCAN+rVV10's value), and agree on the sign.", "top_over_the_free_atom": "The 4 functionals span 1.09 eV (14% of r²SCAN+rVV10's value), and agree on the sign."}, "rates": {"about": "log₁₀ of the passages a second of an atom at the upper landing, by Arrhenius's law with an assumed, and not calculated, attempt frequency of 10¹³ per second. It leaves out getting away on the far side, and the atom's leaving by easier ways.", "at_100_C": {"r²SCAN+rVV10": -1.0, "HSE06+rVV10": -1.5, "rev-vdW-DF2": -1.0, "RPBE": -0.5, "spread_in_decades": 0.9}, "at_400_C": {"r²SCAN+rVV10": 5.2, "HSE06+rVV10": 5.0, "rev-vdW-DF2": 5.2, "RPBE": 5.5, "spread_in_decades": 0.5}}, "landing_from_above": {"height_A": 0.51, "nearest_neighbours_A": {"Se": [2.55, 2.55, 2.55], "Mo": [2.92, 2.92, 2.92, 2.92, 2.92, 2.92]}, "guest_hirshfeld_moment_muB": 0.0, "guest_bader_charge_e": 0.71, "sheet_bonds_opened": ["Mo–Se from 2.65 to 4.09 Å", "Mo–Se from 2.65 to 4.09 Å", "Mo–Se from 2.65 to 4.09 Å"], "largest_move_of_a_sheet_atom_A": 1.33, "cell_moment_muB": {"r²SCAN+rVV10": 0.0, "HSE06+rVV10": 0.0, "rev-vdW-DF2": 0.0, "RPBE": 0.0}, "highest_filled_and_lowest_empty_level_from_the_upper_vacuum_eV": {"r²SCAN+rVV10": [-5.37, -4.71], "HSE06+rVV10": [-5.64, -4.53]}}, "deepest_minimum": {"height_A": 0.33, "nearest_neighbours_A": {"Se": [2.54, 2.54, 2.56, 2.65], "Mo": [2.66, 2.66, 3.13, 3.13, 3.19, 3.19]}, "guest_hirshfeld_moment_muB": 0.0, "guest_bader_charge_e": 0.84, "sheet_bonds_opened": ["Mo–Se from 2.65 to 3.98 Å", "Mo–Se from 2.65 to 3.98 Å", "Mo–Se from 2.65 to 4.52 Å", "Mo–Se from 2.65 to 5.12 Å"], "largest_move_of_a_sheet_atom_A": 2.25, "cell_moment_muB": {"r²SCAN+rVV10": 2.0, "HSE06+rVV10": 2.0, "rev-vdW-DF2": 2.0, "RPBE": 2.0}, "highest_filled_and_lowest_empty_level_from_the_upper_vacuum_eV": {"r²SCAN+rVV10": [-5.41, -5.01], "HSE06+rVV10": [-5.65, -4.95]}}, "top_of_the_path": {"height_A": 0.44, "nearest_neighbours_A": {"Se": [2.5, 2.53, 2.64], "Mo": [2.7, 2.71, 3.05, 3.06, 3.12, 3.13]}, "guest_hirshfeld_moment_muB": 0.01, "guest_bader_charge_e": 0.74, "sheet_bonds_opened": ["Mo–Se from 2.65 to 4.05 Å", "Mo–Se from 2.65 to 3.99 Å", "Mo–Se from 2.65 to 4.28 Å", "Mo–Se from 2.65 to 3.88 Å"], "largest_move_of_a_sheet_atom_A": 1.53, "cell_moment_muB": {"r²SCAN+rVV10": 0.0, "HSE06+rVV10": 0.0, "rev-vdW-DF2": 0.0, "RPBE": 0.0}, "highest_filled_and_lowest_empty_level_from_the_upper_vacuum_eV": {"r²SCAN+rVV10": [-5.33, -5.05], "HSE06+rVV10": [-5.59, -4.98]}, "energy_of_bending_the_sheet_alone_eV": 3.04}, "path": {"about": "From above to below, in r²SCAN+rVV10, without the finer mesh. Energies count from the landing from above, and the images' include the smearing's entropy.", "steps": [{"minimum_eV": 0.0, "height_A": 0.51, "nearest_neighbours_A": {"Se": [2.55, 2.55, 2.55], "Mo": [2.92, 2.92, 2.92, 2.92, 2.92, 2.92]}}, {"hop": "climbed", "top_eV": 1.02, "images_height_A": [0.51, 0.44, 0.37, 0.07, -0.31, -0.28, -0.51], "images_eV": [0.0, 1.07, 0.15, 0.33, 0.31, 0.1, 0.0], "images_cell_moment_muB": [0, 0, 0, 0, 0, 0, 0], "its_dips_relaxed": [{"minimum_eV": -0.2, "height_A": 0.33, "nearest_neighbours_A": {"Se": [2.54, 2.54, 2.56, 2.65], "Mo": [2.66, 2.66, 3.13, 3.13, 3.19, 3.19]}}]}, {"minimum_eV": 0.0, "height_A": -0.51, "nearest_neighbours_A": {"Se": [2.55, 2.55, 2.55], "Mo": [2.92, 2.92, 2.92, 2.92, 2.92, 2.92]}}], "crosses_this_far_from_the_axis_A": 0.3, "higher_paths_tops_eV": [1.51]}, "structures": {"about": "Cartesian positions in Å, from r²SCAN+rVV10, of the guest and of 24 of the sheet's atoms about its way.", "cell": [[14.866, 8.583, 0.0], [-14.866, 8.583, 0.0], [0.0, 0.0, 17.0]], "empty": ["Mo 3.23 -0.29 0.00", "Se 4.89 -0.98 1.68", "Se 4.89 -0.98 -1.68", "Se -2.96 1.71 1.56", "Se -2.96 1.71 -1.56", "Mo -1.33 2.95 0.00", "Se -1.60 4.72 1.68", "Se -1.60 4.72 -1.68", "Mo 1.36 2.97 0.00", "Se 2.98 1.72 1.58", "Se 2.98 1.72 -1.58", "Se 1.60 4.74 1.69", "Se 1.60 4.74 -1.69", "Mo -1.89 -2.66 0.00", "Se 0.00 -3.44 1.58", "Se 0.00 -3.44 -1.58", "Mo 1.86 -2.65 0.00", "Se 3.29 -3.75 1.69", "Se 3.29 -3.75 -1.68", "Se -3.30 -3.76 1.69", "Se -3.30 -3.76 -1.69", "Se -4.89 -0.98 1.68", "Se -4.89 -0.98 -1.68", "Mo -3.22 -0.32 0.00"], "landing_from_above": ["W 0.00 0.00 0.61", "Mo 2.85 -0.20 0.00", "Se 4.70 -0.83 1.61", "Se 4.74 -0.89 -1.65", "Se -1.88 1.08 1.96", "Se -3.02 1.75 -1.58", "Mo -1.25 2.57 0.00", "Se -1.63 4.48 1.61", "Se -1.59 4.55 -1.65", "Mo 1.25 2.57 -0.01", "Se 1.87 1.08 1.96", "Se 3.02 1.75 -1.58", "Se 1.63 4.48 1.61", "Se 1.59 4.55 -1.65", "Mo -1.60 -2.37 -0.01", "Se 0.00 -2.17 1.96", "Se 0.00 -3.49 -1.58", "Mo 1.60 -2.37 -0.01", "Se 3.07 -3.66 1.60", "Se 3.14 -3.65 -1.65", "Se -3.07 -3.66 1.61", "Se -3.14 -3.65 -1.65", "Se -4.70 -0.83 1.61", "Se -4.74 -0.90 -1.65", "Mo -2.85 -0.20 -0.01"], "deepest_minimum": ["W 0.00 0.39 0.42", "Mo 3.10 -0.25 0.08", "Se 4.86 -0.94 1.70", "Se 4.84 -0.97 -1.65", "Se -1.92 1.12 1.92", "Se -3.07 1.70 -1.58", "Mo -1.34 2.64 -0.04", "Se -1.62 4.53 1.60", "Se -1.60 4.58 -1.69", "Mo 1.35 2.64 -0.04", "Se 1.92 1.12 1.92", "Se 3.07 1.70 -1.59", "Se 1.62 4.53 1.59", "Se 1.60 4.59 -1.69", "Mo -1.80 -2.13 -0.02", "Se 0.00 -1.89 1.77", "Se 0.00 -1.19 -1.60", "Mo 1.80 -2.13 -0.02", "Se 3.05 -3.70 1.60", "Se 3.05 -3.68 -1.63", "Se -3.05 -3.70 1.60", "Se -3.04 -3.68 -1.63", "Se -4.85 -0.94 1.70", "Se -4.84 -0.97 -1.65", "Mo -3.10 -0.25 0.08"], "top_of_the_path": ["W 0.02 0.32 0.51", "Mo 3.06 -0.28 0.05", "Se 4.82 -0.92 1.70", "Se 4.83 -0.95 -1.65", "Se -1.90 1.09 1.96", "Se -3.04 1.73 -1.61", "Mo -1.32 2.61 -0.03", "Se -1.63 4.51 1.60", "Se -1.61 4.57 -1.68", "Mo 1.30 2.63 -0.04", "Se 1.93 1.10 1.93", "Se 3.06 1.71 -1.55", "Se 1.62 4.51 1.60", "Se 1.58 4.58 -1.70", "Mo -1.63 -2.19 0.00", "Se 0.01 -1.94 1.87", "Se -0.02 -2.33 -1.82", "Mo 1.76 -2.23 0.02", "Se 3.08 -3.68 1.64", "Se 3.10 -3.66 -1.63", "Se -3.02 -3.70 1.59", "Se -3.07 -3.70 -1.59", "Se -4.76 -0.88 1.64", "Se -4.78 -0.94 -1.64", "Mo -2.95 -0.18 0.03"]}, "run_times": ["relaxation with r²SCAN+rVV10 in our DFT code (3 atoms): 7 s on 8 vCPUs (AMD EPYC).", "starting structures, relaxed by the learned potential PET-MAD-S 1.6 (74 atoms): 54 s on 4 vCPUs (AMD EPYC).", "r²SCAN+rVV10 relaxations in our DFT code, with searches for lower electronic states, 26 runs (74 to 75 atoms): 723 to 3,247 s each on 16 vCPUs (AMD EPYC, Intel Xeon).", "a search for resting places and paths, by the learned potential PET-MAD-S 1.6 (75 atoms): 246 s on 8 vCPUs (AMD EPYC).", "r²SCAN+rVV10 climbing elastic band in our DFT code, with a search for lower electronic states at its top, 3 runs (75 atoms): 774 to 2,286 s each on 16 vCPUs (AMD EPYC).", "single points in our DFT code, with searches for lower electronic states, by r²SCAN+rVV10, rev-vdW-DF2, RPBE, 5 runs (1 to 75 atoms): 36 to 1,983 s each on 16 vCPUs (AMD EPYC).", "HSE06+rVV10 single point in our DFT code, started from r²SCAN+rVV10's, with searches for lower electronic states, 4 runs (1 to 75 atoms): 16 to 135 s each on one H200.", "single points in our DFT code, with searches for lower electronic states, by r²SCAN+rVV10 (74 atoms): 1,077 s on 16 vCPUs (AMD EPYC).", "HSE06+rVV10 single point in our DFT code, started from r²SCAN+rVV10's, with searches for lower electronic states (74 atoms): 257 s on one H100.", "r²SCAN+rVV10 relaxation of the solid metal in our DFT code (1 atoms): 9 s on 8 vCPUs (AMD EPYC)."]}